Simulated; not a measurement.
{"material": "amorphous SiO₂/largely crystalline HfO₂ with an oxide layer of Dy, at 10.9×10¹⁴ cations/cm²", "family": "thinner and thicker dipole layers between amorphous silica and largely crystalline hafnia", "design": {"dopant": "Dy", "codopant": null, "share": 50, "cations": 12}, "added_cations_1e14_per_cm2": {"Dy": 10.88}, "method": "Learned potentials made this structure. NEP89 quenched the two films, and PET-MAD relaxed them, and then, with every mass set to 25 u, melted the middle of the stack at 5000 K, held it at 3200 K for 4.5 ps, cooled it to 1400 K in 9 ps and then to 100 K, and relaxed it. r²SCAN in our DFT code at 500 eV (PAW, Γ point, dipole correction) then relaxed it for up to 12 steps, towards 0.12 eV/Å. Atoms tagged 0 stayed where the potentials put them, and those tagged 2 moved as one body. The undoped stacks' and crystalline oxides' values were calculated beforehand in our DFT code, with the same PAW files. A threshold shift is the vacuum step of a blank, which is the same stack with a layer of HfO₂, less this stack's. The learned potential is poor for open 4f shells, so it melted Y in place of Dy, and only the DFT relaxation tells the two apart. There Dy is trivalent, with its 4f electrons held in the core, so their levels are left out of the gap. The blank's layer has as many cations as this one. What HSE06 adds to the blank is taken from a blank with eight. No cell was tested for whether bonds still join the silica to the hafnia.", "check_against_measurements": "At this dose the method failed its check. With La, Al and Y, mean shifts from the blank were 0.37 V off, where predicting no shift gives 0.29, though the three came out in the measured order. From the stack with no layer, which wasn't the check's zero, they were 0.20 V off. The measured values were interpolated or scaled from other doses, and the other elements and quantities are unchecked at this one. Measured with Dy alone, in other stacks: about −0.25 V from a 1 nm cap, of which an unknown share reached the interface (Van Elshocht et al., Journal of Vacuum Science and Technology B 27, 209, 2009).", "limits": "There is no silicon channel, gate metal or fixed charge, and the layer was put at the interface by hand. The potentials have no explicit long-range electrostatics. PET-MAD's energies favour large dipoles more than r²SCAN's do, so it probably exaggerates differences between layers. The slab's free faces can set its gap. The melt's height is fixed by an assumed volume for each oxide, which the added thickness mostly repeats.", "note": "This is one small glass. Its step scatters from glass to glass by 0.6 to 1.2 V, depending on the layer, so only the mean of many is a prediction. A state's shares are as our DFT code divides it among the atoms, and another division would give other shares.", "caution": "Some of these results are doubtful; see the notes after them.", "zero_of_the_shifts": "The blank only adds HfO₂ to HfO₂, which should shift nothing, yet its vacuum step lies 0.41 ± 0.05 V from that of the stack with no layer, for an unknown cause. So the zero of these shifts is unsure by about that much, and those from the blank were mostly more negative than the measured ones.", "threshold_shift_of_all_cells_V": {"mean": -0.648, "standard_error": 0.07, "cells": 127, "mean_from_the_stack_with_no_layer": -0.243}, "r2SCAN": {"vacuum_step_hafnia_less_silica_eV": -1.076, "slab_gap_eV": 4.281, "highest_filled_state_shares": {"Si": 0.01, "O": 0.94, "Hf": 0.03, "Dy": 0.02}, "lowest_empty_state_shares": {"Si": 0.0, "O": 0.4, "Hf": 0.59, "Dy": 0.01}, "threshold_shift_V": -0.612, "largest_force_left_eV_per_angstrom": 0.073, "dopants": {"Dy": {"effective_coordination_number": 5.29, "oxygen_bond_angstrom": 2.265, "share_of_its_oxygens_on_Si": 0.47, "share_of_its_oxygens_on_Hf": 0.45}}, "Si_O_Si_bridges": 40, "oxygens_on_one_Si": 16, "O_O_bonds": 0}, "structure_from_the_learned_potentials": {"cell_angstrom": [10.5, 10.5, 30.0], "elements": "Si O Si O O O O O O Si O O O O Si Si O Si O Si O O O O Si O Si Si O O Si O O Si Si Si O O O Si O Si O O O Si Si Si Si O O O O O O O O O O O Si Si O O Si O O Si O O O O Hf O O O O O O O O O O O Hf Hf Hf O Hf O O O O O Hf Hf O O Hf O Hf O O O Hf O O O O Hf Hf O O Hf O O O O Hf Hf O O Hf Hf O O Hf O O Hf O O O Hf Hf O O O Hf O Hf O Hf O O Dy O O O O O Dy O O Dy Dy Dy Dy O O O Dy Dy O O Dy Dy O O Dy O Dy O O", "tags": "111010101100101011100001100001100000100110101101111001101110001000011100111121222112111212221112212122221211222122212111211211122111122112212222111111111111111111111111111111", "positions_angstrom": [[6.57, 0.69, 12.775], [10.344, 0.707, 10.012], [8.772, 8.121, 14.433], [9.895, 1.526, 6.012], [6.071, 2.219, 12.367], [2.95, 8.216, 5.29], [6.418, 6.754, 8.066], [3.954, 6.67, 8.715], [9.437, 9.264, 15.372], [2.565, 0.962, 13.369], [7.539, 0.433, 5.244], [5.524, 9.154, 5.215], [1.444, 7.386, 11.682], [8.316, 4.594, 7.656], [6.556, 9.086, 10.704], [4.426, 3.384, 8.538], [9.781, 2.069, 15.359], [8.683, 5.018, 11.072], [1.491, 2.557, 10.41], [0.412, 2.685, 6.555], [1.203, 8.597, 7.202], [1.874, 0.763, 8.18], [1.94, 2.366, 6.139], [7.436, 5.193, 10.034], [7.008, 5.241, 8.457], [10.326, 4.081, 5.99], [7.068, 9.426, 5.686], [8.041, 10.284, 8.285], [0.317, 2.795, 8.184], [5.906, 10.22, 11.676], [0.307, 2.677, 14.287], [9.375, 7.399, 7.236], [2.1, 6.208, 6.785], [9.219, 7.242, 5.618], [4.06, 9.236, 5.945], [2.875, 1.327, 6.99], [1.766, 1.904, 14.508], [3.12, 4.274, 8.21], [8.546, 5.795, 5.293], [0.481, 3.309, 11.446], [6.055, 0.446, 14.282], [1.636, 7.568, 6.012], [7.148, 7.851, 11.476], [5.764, 4.244, 8.185], [9.508, 3.647, 10.781], [4.668, 2.909, 11.759], [8.265, 1.59, 6.121], [5.102, 7.749, 8.407], [0.658, 6.912, 10.363], [1.158, 4.577, 12.103], [7.703, 9.937, 9.833], [0.289, 7.352, 5.085], [3.415, 0.221, 5.946], [9.795, 6.204, 10.871], [5.381, 8.621, 9.719], [9.588, 9.929, 7.949], [4.876, 4.322, 12.563], [4.534, 2.992, 10.152], [3.267, 10.393, 14.399], [7.849, 1.303, 7.7], [10.303, 8.498, 7.999], [2.657, 5.803, 8.259], [1.473, 5.992, 9.333], [7.112, 9.356, 7.318], [8.732, 4.411, 6.112], [4.313, 8.902, 7.496], [8.168, 8.371, 5.084], [0.862, 1.628, 9.197], [3.524, 1.945, 12.483], [0.089, 8.221, 9.572], [4.19, 2.051, 7.636], [7.878, 3.098, 5.619], [5.516, 3.561, 14.458], [4.298, 4.924, 17.684], [0.782, 6.123, 21.194], [9.539, 6.2, 19.263], [0.794, 4.344, 24.915], [4.327, 5.951, 21.311], [4.296, 4.345, 24.915], [0.795, 9.594, 24.916], [9.547, 1.935, 22.906], [4.583, 2.989, 20.311], [4.55, 7.871, 13.417], [7.795, 9.592, 24.915], [7.764, 9.65, 18.764], [4.08, 4.811, 19.637], [6.089, 7.287, 20.722], [4.297, 9.593, 24.915], [2.516, 7.613, 20.824], [6.046, 9.91, 23.096], [6.044, 1.937, 22.906], [9.547, 9.91, 23.095], [7.781, 8.535, 20.663], [6.152, 8.151, 18.729], [0.836, 5.179, 19.291], [2.545, 8.443, 24.486], [4.292, 7.153, 24.853], [2.62, 6.247, 19.384], [9.546, 3.193, 24.488], [9.352, 0.659, 19.158], [4.296, 5.778, 23.385], [7.798, 4.344, 24.916], [7.798, 7.152, 24.856], [4.297, 1.903, 24.862], [9.538, 7.534, 20.785], [2.545, 4.662, 23.097], [4.232, 0.668, 21.212], [0.65, 8.749, 20.951], [9.547, 4.657, 23.093], [6.046, 3.193, 24.489], [9.547, 8.442, 24.487], [7.842, 0.751, 21.369], [0.796, 7.151, 24.86], [4.297, 0.531, 23.39], [2.54, 7.189, 22.902], [4.416, 8.415, 20.843], [0.797, 1.902, 24.861], [7.121, 2.734, 15.312], [8.071, 4.798, 19.511], [0.737, 10.034, 19.225], [2.548, 1.94, 22.907], [6.382, 5.278, 14.943], [9.367, 1.931, 20.69], [2.546, 3.195, 24.49], [0.798, 1.062, 21.033], [9.698, 8.658, 18.698], [2.692, 1.949, 20.653], [6.047, 4.661, 23.097], [6.047, 7.186, 22.904], [6.079, 1.691, 20.802], [7.879, 5.997, 21.253], [2.209, 3.74, 19.862], [4.215, 10.23, 16.943], [7.797, 0.528, 23.388], [0.795, 5.78, 23.386], [8.183, 0.539, 12.915], [6.092, 5.603, 19.463], [7.796, 1.902, 24.858], [0.797, 0.53, 23.389], [7.528, 3.049, 20.345], [7.798, 5.777, 23.386], [9.549, 7.186, 22.904], [6.046, 8.443, 24.485], [2.547, 9.914, 23.098], [0.196, 4.262, 14.612], [6.241, 6.598, 12.972], [1.032, 5.77, 17.352], [2.453, 1.002, 18.904], [9.915, 3.663, 19.71], [4.393, 7.232, 16.195], [9.257, 6.685, 15.155], [0.126, 6.11, 13.255], [1.592, 10.46, 12.534], [2.395, 8.86, 19.231], [5.194, 9.136, 15.292], [9.952, 10.257, 11.836], [8.524, 4.408, 15.528], [5.97, 6.253, 17.251], [3.841, 3.668, 15.361], [7.153, 8.11, 14.416], [1.042, 9.902, 17.17], [2.552, 8.43, 13.255], [0.214, 7.87, 16.654], [7.271, 9.879, 16.899], [6.26, 0.454, 19.279], [8.089, 0.675, 15.356], [2.517, 0.809, 16.55], [1.588, 7.16, 14.77], [0.04, 2.265, 12.702], [4.379, 9.761, 19.038], [9.58, 8.229, 13.016], [2.901, 5.608, 16.061], [8.265, 5.214, 12.634], [7.846, 4.899, 17.515]]}, "structure_after_r2SCAN": {"cell_angstrom": [10.5, 10.5, 30.0], "elements": "Si O Si O O O O O O Si O O O O Si Si O Si O Si O O O O Si O Si Si O O Si O O Si Si Si O O O Si O Si O O O Si Si Si Si O O O O O O O O O O O Si Si O O Si O O Si O O O O Hf O O O O O O O O O O O Hf Hf Hf O Hf O O O O O Hf Hf O O Hf O Hf O O O Hf O O O O Hf Hf O O Hf O O O O Hf Hf O O Hf Hf O O Hf O O Hf O O O Hf Hf O O O Hf O Hf O Hf O O Dy O O O O O Dy O O Dy Dy Dy Dy O O O Dy Dy O O Dy Dy O O Dy O Dy O O", "tags": "111010101100101011100001100001100000100110101101111001101110001000011100111121222112111212221112212122221211222122212111211211122111122112212222111111111111111111111111111111", "positions_angstrom": [[6.721, 0.739, 12.639], [10.344, 0.73, 9.975], [8.929, 8.106, 14.347], [9.895, 1.526, 6.012], [6.184, 2.254, 12.246], [2.95, 8.216, 5.29], [6.428, 6.747, 8.095], [3.954, 6.67, 8.715], [9.681, 9.317, 15.128], [2.656, 0.957, 13.228], [7.539, 0.433, 5.244], [5.524, 9.154, 5.215], [1.503, 7.438, 11.578], [8.316, 4.594, 7.656], [6.584, 9.059, 10.69], [4.426, 3.384, 8.538], [9.913, 2.267, 15.241], [8.751, 4.987, 11.066], [1.574, 2.545, 10.355], [0.412, 2.685, 6.555], [1.203, 8.597, 7.202], [1.874, 0.763, 8.18], [1.94, 2.366, 6.139], [7.465, 5.159, 10.059], [7.015, 5.226, 8.479], [10.326, 4.081, 5.99], [7.068, 9.426, 5.686], [8.041, 10.284, 8.285], [0.317, 2.795, 8.184], [5.959, 10.216, 11.653], [0.52, 2.771, 14.202], [9.375, 7.399, 7.236], [2.1, 6.208, 6.785], [9.219, 7.242, 5.618], [4.06, 9.236, 5.945], [2.875, 1.327, 6.99], [1.895, 1.873, 14.391], [3.12, 4.274, 8.21], [8.546, 5.795, 5.293], [0.591, 3.363, 11.362], [6.276, 0.544, 14.171], [1.636, 7.568, 6.012], [7.195, 7.818, 11.431], [5.764, 4.244, 8.185], [9.605, 3.66, 10.706], [4.751, 2.945, 11.728], [8.265, 1.59, 6.121], [5.106, 7.745, 8.408], [0.655, 6.912, 10.324], [1.286, 4.667, 11.922], [7.725, 9.911, 9.822], [0.289, 7.352, 5.085], [3.415, 0.221, 5.946], [9.807, 6.215, 10.856], [5.381, 8.621, 9.719], [9.588, 9.929, 7.949], [4.94, 4.32, 12.595], [4.577, 3.035, 10.136], [3.467, 10.4, 14.172], [7.849, 1.303, 7.7], [10.303, 8.498, 7.999], [2.657, 5.803, 8.259], [1.438, 6.001, 9.276], [7.112, 9.356, 7.318], [8.732, 4.411, 6.112], [4.313, 8.902, 7.496], [8.168, 8.371, 5.084], [0.878, 1.634, 9.182], [3.609, 1.965, 12.383], [0.065, 8.244, 9.578], [4.19, 2.051, 7.636], [7.878, 3.098, 5.619], [5.659, 3.444, 14.461], [4.739, 5.077, 17.392], [1.223, 6.309, 20.9], [9.986, 6.393, 18.938], [1.264, 4.55, 24.615], [4.806, 6.131, 21.02], [4.766, 4.55, 24.615], [1.265, 9.799, 24.615], [10.017, 2.141, 22.606], [5.029, 3.196, 20.042], [4.712, 7.835, 13.244], [8.266, 9.798, 24.614], [8.232, 9.898, 18.613], [4.529, 5.002, 19.35], [6.525, 7.476, 20.427], [4.767, 9.798, 24.615], [2.963, 7.819, 20.526], [6.516, 10.116, 22.795], [6.514, 2.143, 22.606], [10.017, 10.115, 22.794], [8.233, 8.719, 20.418], [6.567, 8.365, 18.497], [1.281, 5.356, 19.032], [3.015, 8.648, 24.186], [4.762, 7.358, 24.553], [3.076, 6.432, 19.112], [10.017, 3.399, 24.188], [9.826, 0.881, 18.876], [4.766, 5.983, 23.085], [8.268, 4.549, 24.616], [8.268, 7.357, 24.556], [4.767, 2.109, 24.562], [9.998, 7.724, 20.481], [3.015, 4.868, 22.797], [4.702, 0.867, 20.918], [1.112, 8.942, 20.676], [10.017, 4.863, 22.793], [6.516, 3.398, 24.188], [10.017, 8.648, 24.186], [8.307, 0.939, 21.054], [1.266, 7.357, 24.559], [4.767, 0.736, 23.09], [3.01, 7.394, 22.601], [4.852, 8.607, 20.577], [1.267, 2.108, 24.561], [7.321, 2.755, 15.215], [8.514, 4.993, 19.211], [1.212, 10.24, 18.934], [3.018, 2.146, 22.607], [6.412, 5.239, 14.867], [9.834, 2.14, 20.401], [3.016, 3.4, 24.19], [1.265, 1.267, 20.751], [10.151, 8.856, 18.476], [3.162, 2.152, 20.381], [6.517, 4.866, 22.797], [6.517, 7.392, 22.603], [6.539, 1.92, 20.513], [8.339, 6.184, 20.949], [2.662, 3.922, 19.564], [4.648, 10.433, 16.674], [8.267, 0.733, 23.088], [1.265, 5.985, 23.085], [8.33, 0.549, 12.7], [6.528, 5.808, 19.157], [8.266, 2.107, 24.557], [1.267, 0.736, 23.088], [7.997, 3.257, 20.076], [8.268, 5.983, 23.086], [10.019, 7.391, 22.603], [6.516, 8.648, 24.185], [3.017, 10.12, 22.798], [0.527, 4.354, 14.531], [6.348, 6.499, 12.916], [1.489, 5.972, 17.109], [2.928, 1.196, 18.639], [10.361, 3.859, 19.409], [4.625, 7.381, 16.055], [9.499, 6.725, 15.073], [0.344, 6.171, 13.204], [1.664, 10.473, 12.402], [2.848, 9.047, 18.927], [5.338, 9.197, 15.031], [10.043, 10.1, 11.701], [8.734, 4.423, 15.276], [6.365, 6.463, 16.97], [4.029, 3.279, 15.471], [7.301, 8.035, 14.434], [1.459, 10.124, 16.896], [2.746, 8.478, 13.03], [0.588, 8.083, 16.44], [7.734, 10.035, 16.771], [6.692, 0.699, 18.996], [8.346, 0.742, 15.165], [3.018, 1.138, 16.352], [1.839, 7.26, 14.56], [0.183, 2.384, 12.647], [4.847, 9.957, 18.772], [9.614, 8.138, 12.872], [3.258, 5.714, 15.88], [8.371, 5.123, 12.648], [8.196, 5.025, 17.241]]}, "notes_on_the_results": {"known_limit": "Where our DFT code holds a lanthanide's 4f shell in the core, it uses pslibrary's PAW files with an added f projector. That projector was set by agreement with VASP, so a repeat in VASP isn't wholly independent. "}, "run_times": ["melt and quench of 2 cells with the learned potential PET-MAD, 64 runs (174 atoms): 2,479 to 5,408 s each on 4 vCPUs (AMD EPYC, Intel Xeon).", "r²SCAN relaxation in our DFT code, 127 runs (174 atoms): 151 to 1,354 s each on 16 vCPUs (AMD EPYC, Intel Xeon).", "HSE06 single point in our DFT code, 4 runs (174 atoms): 646 to 1,273 s each on 16 vCPUs (AMD EPYC, Intel Xeon)."]}